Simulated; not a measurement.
{"formula": "Cu2NiV3(PO4)6", "space_group": "P1", "property": "magnetic ground state among collinear orders", "method": {"name": "r²SCAN+U (U = 2.4 eV on Ni and 1 eV on V)", "program": "dft", "known_error": "On oxides and halides with a U in our tests, it told rightly whether a magnet has a net moment or is an antiferromagnet in 158 of 184, missed measured ordered moments by 0.3 μB on average, and gave an order to 10 of 11 that really have none. Its competing phases and elements may have used any of our builds. Put on one zero, their energies agreed within 0.13 meV per atom in nine of ten, but about one magnetic run in fifty ended in another state."}, "notes": ["The moments are spins alone, and a site's is that within a sphere whose radius is about 0.4 of its atom's shortest bond.", "A label such as Cu1 counts that element's sites, in the structure's order.", "r²SCAN binds monovalent Cu in oxides too weakly against divalent Cu and the metal, by about 0.1 eV for each Cu atom in our test against measurement. So it makes Cu₂O unstable against CuO and Cu, though the real one is stable.", "With a U, an order of the d orbitals can distort a crystal far more than it really does."], "caution": "Some of these results are doubtful; see the notes after them.", "structure": {"cell": {"a": 8.217, "b": 8.256, "c": 8.513, "alpha": 92.46, "beta": 117.81, "gamma": 118.17}, "sites": [["Cu", "1a", 0, 0, 0], ["Cu", "1a", 0.0042, 0.5032, 0.5056], ["Ni", "1a", 0.7255, 0.1405, 0.8647], ["V", "1a", 0.293, 0.8634, 0.1483], ["V", "1a", 0.2954, 0.3609, 0.6519], ["V", "1a", 0.7235, 0.649, 0.364], ["P", "1a", 0.2183, 0.9573, 0.7587], ["P", "1a", 0.2225, 0.4537, 0.9729], ["P", "1a", 0.4922, 0.7497, 0.5405], ["P", "1a", 0.5272, 0.2533, 0.4728], ["P", "1a", 0.7963, 0.5526, 0.0397], ["P", "1a", 0.8034, 0.0487, 0.2599], ["O", "1a", 0.024, 0.7559, 0.5951], ["O", "1a", 0.055, 0.2584, 0.9654], ["O", "1a", 0.182, 0.9541, 0.924], ["O", "1a", 0.1877, 0.4364, 0.7766], ["O", "1a", 0.1948, 0.6218, 0.0105], ["O", "1a", 0.1997, 0.1226, 0.6946], ["O", "1a", 0.3091, 0.5888, 0.5616], ["O", "1a", 0.3399, 0.0883, 0.2797], ["O", "1a", 0.373, 0.809, 0.3799], ["O", "1a", 0.3999, 0.3219, 0.5144], ["O", "1a", 0.4274, 0.9756, 0.8142], ["O", "1a", 0.4522, 0.5104, 0.1238], ["O", "1a", 0.5758, 0.0104, 0.1916], ["O", "1a", 0.5758, 0.5152, 0.8806], ["O", "1a", 0.5912, 0.6588, 0.4813], ["O", "1a", 0.6536, 0.2019, 0.6275], ["O", "1a", 0.6843, 0.9062, 0.7277], ["O", "1a", 0.6936, 0.4117, 0.4344], ["O", "1a", 0.8263, 0.8966, 0.3456], ["O", "1a", 0.8285, 0.3937, 0.0155], ["O", "1a", 0.8331, 0.5914, 0.2374], ["O", "1a", 0.8406, 0.0452, 0.1009], ["O", "1a", 0.9763, 0.7544, 0.0547], ["O", "1a", 0.9782, 0.2503, 0.4223]], "relaxed_in": "r²SCAN+U (U = 2.4 eV on Ni and 1 eV on V)", "starting_structure": "a calculated one from the Materials Project"}, "values": {"magnetic_order": "ferrimagnetic", "kind_of_order_is_decided_in_this_method": false, "net_moment_μB_per_formula_unit": 3.0, "magnetisation_T": 0.082, "site_moments_μB": {"Cu1": -0.74, "Cu2": -0.72, "Ni": 1.71, "V2": 0.81, "V3": 0.8, "V1": 0.83, "O3": -0.06, "O23": -0.06, "O7": -0.05, "O24": -0.06, "O15": -0.03, "O18": -0.05, "O1": -0.05}, "list_of_orders_from_another_structure_or_filling": [{"order": "the ground state's order (spins opposed in all of the Cu1–Ni pairs at 2.81 Å and all of the Cu2–V3 pairs at 2.89 Å)", "energy_meV_per_magnetic_atom": -0.9}, {"order": "spins opposed in all of the Cu1–Ni pairs at 2.81 Å, none of the Cu2–V3 pairs at 2.89 Å and all of the Cu1–V1 pairs at 2.92 Å", "energy_meV_per_magnetic_atom": -0.8}, {"order": "Cu and V opposed to Ni (spins opposed in all of the Cu1–Ni pairs at 2.81 Å, none of the Cu2–V3 pairs at 2.89 Å and none of the Cu1–V1 pairs at 2.92 Å)", "energy_meV_per_magnetic_atom": -0.3}, {"order": "parallel spins", "energy_meV_per_magnetic_atom": 0}, {"order": "Cu and Ni opposed to V (spins opposed in none of the Cu1–Ni pairs at 2.81 Å and all of the Cu2–V3 pairs at 2.89 Å)", "energy_meV_per_magnetic_atom": 1.1}]}, "ground_state": {"method": "r²SCAN+U", "program": "dft", "energy_above_hull_meV_per_atom": 52}, "notes_on_the_results": {"notes": ["By their coarse meshes of k-points, the list's energies can be several meV off.", "The runs in the list of orders had another structure, spin state or filling of the orbitals than the ground state, so their energies don't measure the coupling of its spins.", "The crystal's relaxation began in space group R3 with 36 atoms in the primitive cell, and didn't keep that symmetry.", "The magnetic order is undecided, since the lowest states are too close to rank with confidence. One of them has opposed spins and no net moment, and the values are for another. Spins are opposed in all of the Cu1–Ni pairs at 2.81 Å and in all of the Cu2–V3 pairs at 2.89 Å.", "This is the lowest state found from 64 collinear starts. The list's distances and energies, per Cu or Ni or V atom, are from rougher runs with fewer k-points, on one structure close to the final one. With the two compared states relaxed and with the full k-points, this state lies 0.9 meV per Cu or Ni or V atom below parallel spins. In the rougher runs, an opposed order at 0.0 meV per Cu or Ni or V atom has a gap in r²SCAN+U that is 0.13 eV wider than parallel spins'. The list leaves out further states, from +0.2 up.", "The starting structure's symmetry leaves electrons in a partly filled degenerate level, so strains that split it were tried too, and led to this state.", "Parallel spins gain 79 meV per Cu or Ni or V atom on leaving the crystal's symmetry, under which the electrons share a degenerate level's orbitals equally. That comes from filling some of those orbitals rather than others, together with the distortion, and mostly from the filling if the atoms hardly move. The comparison of the orders allows for it.", "The electrons with a U may settle in several states, and this is the lowest that a search found in this cell. The orbitals with a U have less symmetry than the starting structure, and the atoms were free to follow. A run that starts from free atoms' orbitals, with high parallel spins, ends instead in a metal. That lies 4 meV per atom above the lowest state that a search of the orbitals finds, with both on a starting guess that a learned potential had relaxed and DFT hadn't.", "The crystal has moments on Cu, which has no U, and in our tests on such compounds so narrow a gap in r²SCAN+U was typically a seventh of HSE06's."]}}